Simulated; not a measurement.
{"formula": "Bi2(SeO3)3", "space_group": "P2_1/c", "property": "point defect", "of": {"defect": "C on O's site", "site": ["O", "4e", 0.057, 0.0506, 0.4326]}, "method": {"name": "HSE06 supercell at one k-point, with the atoms held where r²SCAN left them after a search in PBEsol, and corrected for its size", "program": "VASP 6.6.1, with our DFT code for the band gap and the permittivities, and pydefect 0.10.1 for the correction", "known_error": "Only two deep acceptors' levels were checked, which were 0.06 and 0.13 eV deeper than measured."}, "notes": ["In such a compound of Bi, HSE06's gap may be too wide as well as too narrow, and the levels' depths err with it.", "The remaining notes are on the crystal's structure and ground state.", "With spin–orbit coupling a gap in r²SCAN is usually too narrow, so it needn't be nearer the real one than the gap without."], "caution": "Some of these results are doubtful; see the notes after them.", "values": {"host_band_gap_eV": 4.78, "stable_charges": null, "transition_levels": [{"charges": "+4/+2", "above_valence_band_eV": null, "below_conduction_band_eV": null}, {"charges": "+2/+1", "above_valence_band_eV": null, "below_conduction_band_eV": null}, {"charges": "+1/0", "above_valence_band_eV": null, "below_conduction_band_eV": null}, {"charges": "0/-2", "above_valence_band_eV": null, "below_conduction_band_eV": null}]}, "structure": {"cell": {"a": 13.543, "b": 4.735, "c": 15.402, "beta": 117.67}, "sites": [["Bi", "4e", 0.1534, 0.1377, 0.3439], ["Bi", "4e", 0.3313, 0.1332, 0.6887], ["Se", "4e", 0.0682, 0.7165, 0.1234], ["Se", "4e", 0.3293, 0.6224, 0.5185], ["Se", "4e", 0.4286, 0.5934, 0.8673], ["O", "4e", 0.0452, 0.6505, 0.7181], ["O", "4e", 0.057, 0.0506, 0.4326], ["O", "4e", 0.1567, 0.0551, 0.6827], ["O", "4e", 0.2131, 0.7039, 0.4109], ["O", "4e", 0.288, 0.6789, 0.6061], ["O", "4e", 0.2976, 0.0359, 0.293], ["O", "4e", 0.3179, 0.2377, 0.0102], ["O", "4e", 0.4127, 0.5573, 0.3395], ["O", "4e", 0.4892, 0.0337, 0.3003]], "relaxed_in": "r²SCAN", "starting_structure": "a measured one from the Crystallography Open Database"}, "ground_state": {"method": "r²SCAN", "program": "our DFT code", "energy_above_hull_meV_per_atom": 0, "magnetic_order": "none"}, "notes_on_the_results": {"notes": ["Charges from +4 to −2 were calculated, in a supercell of 112 atoms whose images lie 9.5 Å apart. There, at one mean-value k-point, away from Γ, VASP relaxed 23 defect structures with PBEsol, and then, with r²SCAN, the best at each charge that the defect held. A relaxation stops, often at its first step in the second functional, once it is predicted to gain under 4 meV more in the first or 8 meV in the second, and that gain is counted. One that runs out of steps may have up to 50 meV left. The size correction (after Kumagai and Oba) uses a static permittivity of 15 to 26 by axis. Of three sites it is on the one that is lowest at a charge of −2, by 0.47 and 0.58 eV in PBEsol. Its other charges were started only there, and on another site its levels may differ. Of the nine sites that O has, only three were calculated.", "VASP then ran HSE06 on six of the defect's structures and on the perfect cell, with the atoms held. Those are the states that were stable in r²SCAN or might become so, and the hybrid hasn't tested any other charge. The valence-band top is the perfect cell's highest level, moved by r²SCAN's step from its k-point to the true top, and the gap of 4.8 eV is HSE06's by our DFT code. These values leave out spin–orbit coupling, which narrows the ground state's gap by 0.72 eV.", "As the Fermi level rises through the gap, the defect's charge seems to go from +4 to +2, then +1, then 0, then −2. (+4/+2) isn't settled, and came out 1.77 eV above the valence-band top and 3.01 eV below the conduction-band bottom. It takes more than one electron at once, but there the charge +3 lies 0.02 eV higher, so near that a negative U isn't shown. (+2/+1) isn't settled, and came out 2.34 eV above the valence-band top and 2.43 eV below the conduction-band bottom. (+1/0) isn't settled, and came out 2.37 eV above the valence-band top and 2.41 eV below the conduction-band bottom. (0/−2) isn't settled: at a charge of −1, the search for a trapped hole found only one that has at most a quarter of its orbital on any one atom, and whose depth this method can't give. Such a carrier can still be a small polaron that one atom shares with its neighbours. By r²SCAN or r²SCAN+rVV10, with the self-interaction taken out, most that we examined had over two thirds of their orbital on seven atoms. Whatever that state's energy, the charges 0 and −2 cross 2.71 eV above the valence-band top and 2.07 eV below the conduction-band bottom. The charge of 0 may not be stable at all, since the state at a charge of −1 may lie lower.", "Counting from the valence-band top, the study from r²SCAN's energies, in the same gap, has (+4/+3) at 1.66 eV; (+3/+2) at 1.69 eV; (+2/+1) at 2.26 eV; (+1/0) at 2.30 eV; (0/−2) unsettled at 2.63 eV. Not all of that study's levels are settled.", "At a charge of −2, it has 1 O at 1.23 Å and 1 Bi at 2.31 Å, where O had 1 Se at 1.70 Å and 1 Bi at 2.32 Å (of which 1 Se is now 1.91 Å away), and lies 1.8 Å off the site, and one Se atom has moved 1.8 Å off its site. At a charge of 0, it has 1 O at 1.19 Å, where O had 1 Se at 1.70 Å and 1 Bi at 2.32 Å (of which 1 Bi is now 2.57 Å away and 1 Se is now 2.24 Å away), and lies 1.3 Å off the site, and one Se atom has moved 1.6 Å off its site. At a charge of +1, with one unpaired electron and 59% of the atoms' spin on one Se, it has 1 O at 1.14 Å, where O had 1 Se at 1.70 Å and 1 Bi at 2.32 Å (of which 1 Bi is now 2.86 Å away and 1 Se is now 2.75 Å away), and lies 1.4 Å off the site, and one Se atom has moved 1.8 Å off its site. At a charge of +2, it has 1 O at 1.17 Å, where O had 1 Se at 1.70 Å and 1 Bi at 2.32 Å (of which 1 Bi is now 2.57 Å away and 1 Se is now 2.38 Å away), and lies 1.4 Å off the site, and one Se atom has moved 1.4 Å off its site. At a charge of +4, it has 1 O at 1.15 Å, where O had 1 Se at 1.70 Å and 1 Bi at 2.32 Å (of which 1 Bi is now 2.88 Å away and 1 Se is now 2.88 Å away), and lies 1.8 Å off the site, and one Se atom has moved 1.6 Å off its site.", "At a charge of +2, HSE06 leaves a force of 1.7 eV/Å, net of any in the perfect cell, on an atom, so that state might gain up to some tenths of an eV by relaxing.", "No charge more positive than +4 was calculated, though it may reach one, so a level may be missing. Only the nearest neighbours are listed, so longer bonds may be left out.", "The remaining notes are on the crystal's structure and ground state.", "The ground state's band edges weren't searched for again with spin–orbit coupling, so its gap with that may be too wide.", "Without spin–orbit coupling, a wide gap in r²SCAN of an oxide of Bi is typically within about 10% of the measured edge of absorption."]}, "run_times": {"this_property": ["Our DFT code, HSE06 single point with band energies (56 atoms, 8 k-points, bands at 5 k-points): 7.0 min on 32 vCPUs (AMD EPYC).", "Our DFT code, r²SCAN single point with band energies (56 atoms, 30 k-points, bands at 4 k-points): 17 s on 16 vCPUs (AMD EPYC).", "Our DFT code, r²SCAN DFPT Γ-point phonons, permittivity and Born charges with their ground state (56 atoms, 15 k-points, further k-points of its own for the field's response): 7.0 min on 16 vCPUs (AMD EPYC).", "pydefect, finite-size charge corrections, 35 runs: 2 to 6 s each on 4 vCPUs, summing to 1.7 min.", "Its runs, timed or not, include those on the perfect crystal, and the semilocal search for the defect's structures."]}}